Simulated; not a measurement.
{"formula": "CaIr2", "space_group": "Fd-3m", "property": "core-level shift in X-ray photoemission", "of": {"line": "Ir 4f", "reference": "iridium, in space group 225"}, "method": {"name": "r²SCAN without spin–orbit coupling, with a core electron lifted to the Fermi level on one atom in a supercell of 48 atoms, and the valence electrons relaxed (ΔSCF). Our own script subtracts the reference crystal's result", "program": "VASP 6.6.1", "known_error": "Our only tests on magnets were ten lines of Fe, Co, Ni, NiO, Co₃Sn₂S₂, CuBi₂O₄ and VN (to which r²SCAN gives moments), of which divalent Cu's lay 1.5 eV below the measured one, and the others from 0.7 below to 0.4 above, while in ionic oxides without moments most lines were about 1 eV too high."}, "notes": ["A positive shift is a higher binding energy than the reference's. The initial-state part is from the level's depth in the ground state, and the screening part is positive where the hole is screened less well than in the reference. Satellites, vibrations and surfaces are left out.", "The level's depth is from the crystal's own cell, and the screening part from two runs of the supercell with the same settings, with the hole and without. There the hole's atom is a species of its own, and the others may have softer PAW files.", "The reference was calculated at its measured structure.", "The remaining notes are on the crystal's structure and ground state.", "A real form can lie above another if it is made at high pressure or temperature. DFT can also misrank two forms, as r²SCAN puts rutile above anatase, and hcp Co above bcc."], "caution": "The crystal's structure or ground state is in some doubt; see the notes after the results.", "structure": {"origin_choice": 2, "cell": {"a": 7.53}, "sites": [["Ca", "8a", 0.125, 0.125, 0.125], ["Ir", "16d", 0.5, 0.5, 0.5]], "relaxed_in": "r²SCAN", "starting_structure": "a calculated one from the Materials Project"}, "values": {"binding_energy_from_the_fermi_level_eV": 59.65, "binding_energy_shift_eV": -1.15, "initial_state_part_eV": -1.14, "screening_part_eV": -0.01, "counted_from": "the Fermi level", "reference_counted_from": "the Fermi level"}, "ground_state": {"method": "r²SCAN", "program": "our DFT code", "energy_above_hull_meV_per_atom": 21, "magnetic_order": "ferromagnetic"}, "notes_on_the_results": {"notes": ["The spins were started in the crystal's ferromagnetic order. The reference, iridium, is calculated with no moments allowed, so any shift includes what the moments themselves do.", "The remaining notes are on the crystal's structure and ground state.", "The crystal lies 21 meV per atom above another structure of this formula, one built by analogy with a form of MgIr₂, in space group P6_3/mmc.", "DFT often gives a metal weak moments that the real one lacks, so this one's may not be real.", "Spin–orbit coupling takes the ground state's density of states at the Fermi level from 0.61 to 0.90 per eV per atom. So large a change may come from a sharp peak, and is then unreliable.", "Spin–orbit coupling takes the ground state's largest spin moment from 0.22 to 0.10 μB."]}, "run_times": {"this_property": ["VASP, r²SCAN ground state with its core levels, 2 runs: 13 s (1 atom, 24×24×24 k-mesh) and 1.7 min (6 atoms, 1,024 k-points, spin-polarised) on 16 vCPUs (AMD EPYC).", "VASP, r²SCAN ΔSCF core-level binding energy from a ground state and a core-hole run, 2 runs: 4.0 min (27 atoms, 4×4×4 k-mesh) and 46 min (48 atoms, 3×3×3 k-mesh, spin-polarised) on 16 vCPUs (Intel Xeon).", "Together these used 14 vCPU-hours.", "Its runs, timed or not, include those on its reference."]}}